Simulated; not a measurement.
{"formula": "Ti12SnSb3", "space_group": "Pmmm", "property": "plasma frequency and Fermi velocity", "method": {"name": "r²SCAN", "program": "The DFT code and BoltzTraP2 26.3.1", "known_error": "In our tests on 28 metals, its plasma frequencies missed the measured ones by 13% in the median and were mostly too high, most of all in the magnets Fe and FeSn, at 1.7 and 2.6 times the measured."}, "notes": ["BoltzTraP2 interpolated the bands from 2197 irreducible k-points. The sums over the Fermi surface are at 300 K, without spin–orbit coupling. The plasma frequency is Drude's, unscreened. All electrons are taken to have one mean free path λ, which isn't calculated. Correlations that make electrons heavier are left out.", "These are the figures of the magnetic order that is given, and can change much with that order.", "The remaining notes are on the crystal's structure and ground state.", "r²SCAN can give a metal moments that are too large, or that the real one lacks, and can choose the wrong order."], "structure": {"cell": {"a": 5.235, "b": 5.243, "c": 10.47}, "sites": [["Ti", "2m", 0, 0.2518, 0], ["Ti", "2n", 0, 0.2496, 0.5], ["Ti", "2s", 0.5, 0, 0.1252], ["Ti", "2s", 0.5, 0, 0.3753], ["Ti", "4x", 0.2513, 0.5, 0.2509], ["Sn", "1f", 0.5, 0.5, 0], ["Sb", "1h", 0.5, 0.5, 0.5], ["Sb", "2q", 0, 0, 0.2501]], "relaxed_in": "r²SCAN", "starting_structure": "a calculated one from the Alexandria database"}, "values": {"plasma_frequency_eV": 2.58, "rms_fermi_velocity_1e5_m_per_s": 2.26, "resistivity_times_mean_free_path_1e-16_ohm_m2": 19.8, "lowest_plasma_frequency_eV": 2.56, "highest_plasma_frequency_eV": 2.63, "resistivity_times_mean_free_path_along_best_axis_1e-16_ohm_m2": 18.8, "resistivity_times_mean_free_path_along_worst_axis_1e-16_ohm_m2": 20.7, "spin_polarisation_of_current_percent": 30}, "ground_state": {"method": "r²SCAN", "program": "dft", "energy_above_hull_meV_per_atom": 3, "magnetic_order": "ferromagnetic"}, "notes_on_the_results": {"notes": ["The plasma frequency is 2.63 eV along a, 2.56 along c and 2.56 along b, with a root mean square of 2.58.", "The resistivity times λ is 18.8 × 10⁻¹⁶ Ω m² along a, 20.0 along b and 20.7 along c, with a harmonic mean of 19.8.", "The mean plasma frequency is 2.08 eV for the majority spin and 1.53 eV for the minority spin, which add in squares. In these sums the two spins have 0.31 and 0.59 states per eV and atom, with root-mean-square velocities of 3.09 and 1.65 × 10⁵ m/s. With one relaxation time, the current's spin polarisation is 30%, in favour of the majority spin."]}, "run_times": {"this_property": ["r²SCAN single point with band energies, 14 runs (16 atoms, 320 k-points, spin-polarised): from 62 s (bands at 60 k-points) to 3.6 min (bands at 320 k-points) on 16 vCPUs (Intel Xeon), summing to 32 min.", "BoltzTraP2, band interpolation and Boltzmann transport, 5 runs (16 atoms): from 7 s (32 bands, 60 irreducible k-points) to 35 s (33 bands, 2,197 irreducible k-points) on 4 vCPUs (Intel Xeon), summing to 71 s.", "Together these used 8.6 vCPU-hours."]}}